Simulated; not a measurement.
{"subject": "Ge with Be on 0.781% of the Ge sites (3.4×10²⁰ cm⁻³)", "series": ["Dopants on 0.781% of the Ge sites of Ge (3.4×10²⁰ cm⁻³)", "Be in Ge"], "host": {"name": "Ge", "space_group": "Fd-3m", "conventional_vectors_ang": {"a": [5.676, 0.0, 0.0], "b": [0.0, 5.676, 0.0], "c": [0.0, 0.0, 5.676]}, "about": "Its lattice was relaxed beforehand in our DFT code, with r²SCAN. Its conduction edge is taken at L, whose valleys hold nearly all of its electrons, though at this lattice most of these methods put the valley at Γ a little lower.", "conduction_edge_at": "L", "valence_edge_at": "Γ"}, "cell": {"about": "One neutral dopant in a periodic cell with the undoped lattice, so the dopants form an ordered array, all of them substitutional, with no pairs, clusters or compensating defects. It doesn't show whether so much can be dissolved, or how much of it would be active in a real sample. In particular, one neutral dopant can't form a negative DX centre by taking another's electron.", "formula": "Ge127Be", "nearest_dopants_apart_ang": 16.1, "vectors_ang": [[0.0, 11.353, 11.353], [11.353, 0.0, 11.353], [11.353, 11.353, 0.0]]}, "structure": {"method": "r²SCAN in VASP 6.6.1 (our patched build), on a k-mesh of 3×3×3, through Γ, with our own optimiser. PBEsol first relaxed 6 starts with no symmetry in a cell of 64 atoms: the dopant on its site, with its neighbours moved out or in, with a bond broken in either of two ways, and shaken. r²SCAN then relaxed the lowest few there, each with the symmetry that it nearly had, and the best once more with no symmetry and a bond stretched. The lowest, and up to three others that might be lower at this concentration, were then relaxed in this cell. A form with less symmetry is taken only if it's lower by about 0.03 eV. In r²SCAN, a dopant whose valence differs from the replaced atom's began with a moment, and unless one is given lost it, or was lower without it. A hybrid's own relaxation, which wasn't run, might trap a carrier that this leaves free.", "site": "Ge site, beside 4 Ge", "point_group": "-43m", "keeps_the_site's_symmetry": true, "dopant's_move_ang": 0.0, "bonds_ang": ["Ge 2.259", "Ge 2.259", "Ge 2.259", "Ge 2.259"], "the_replaced_atom's_bonds_ang": ["Ge 2.458", "Ge 2.458", "Ge 2.458", "Ge 2.458"], "atoms_near_the_dopant_ang": ["Be 0.000 0.000 0.000", "Ge -1.304 1.304 1.304", "Ge 1.304 -1.304 1.304", "Ge -1.304 -1.304 -1.304", "Ge 1.304 1.304 -1.304", "Ge 2.802 2.802 -0.036", "Ge -2.802 -2.802 -0.036", "Ge 2.802 -0.036 2.802", "Ge 0.036 -2.802 2.802", "Ge -2.802 -0.036 -2.802", "Ge 0.036 2.802 -2.802", "Ge -0.036 2.802 2.802", "Ge -2.802 0.036 2.802", "Ge -2.802 2.802 0.036", "Ge -0.036 -2.802 -2.802", "Ge 2.802 0.036 -2.802", "Ge 2.802 -2.802 0.036"]}, "lattice_strain": {"method": "r²SCAN in VASP 6.6.1 (our patched build): the doped cell's stress, less the undoped cell's and corrected for the plane waves' cutoff and the forces left on its atoms, over the host's stiffness. This is the strain that would free the cell, to first order, averaged over the dopant's orientations. It includes the free carriers' own effect. The bands below are at the undoped lattice, and the gap's further change is the undoped host's under this strain, in r²SCAN.", "known_error": "Against measured lattices, for 17 dopants in Si, Ge, diamond, GaAs, GaSb and two oxides, the median error in the strain over the dopants' density was 0.25 Å³, or 9%, with every sign right, which passed our check. In those oxides, Nb's in SrTiO₃ was 1% too large, and Sn's in In₂O₃ 37% too small. It has no layered host.", "mean_linear_strain_percent": -0.13, "linear_strain_over_the_dopants'_density_ang3": -3.8, "gap's_further_change_eV": 0.013}, "bands": {"method": "Each method is a self-consistent run in VASP 6.6.1 (our patched build) on the structure above, with a Gaussian smearing of 0.08 eV and no spin–orbit coupling. Our own script unfolds its orbitals by projecting them on the host's Bloch states. A doped cell's band edge is where most of the weight of the host's edge state has gone, so the dopant's own states may lie in the gap beyond it. Where the dopant splits degenerate states, an edge or valley is the mean of those that fold onto one k-point of the cell. Changes are from the same cell with no dopant, and an edge's own shift is against the mean potential at the cores of the host's atoms beyond the dopant's neighbours. A share on an atom is that of the weight within all the atoms' spheres. Carriers count as free where over half of their orbital (or 35%, if that gives a whole number of them) lies on the host's few states nearest the edge, or nearly all on its nearest dozen, and the edge itself holds some. Two filled orbitals that share one such state evenly count as one. The plane waves reach 330 eV, with the PAW files Be_GW and Ge_GW. The undoped host's Fermi surface for that many carriers comes from fine k-meshes of its primitive cell, in the same method, at 0 K, and gives the rigid bands' values. The unfolded band's shift and slope at 4 pairs of k-points then give the values with the dopant, and those with the same carriers in a uniform background in its place. Those points lie away from the array's Bragg planes, on HSE06's surface for the nearest of 0.5, 1, 2 or 3 carriers in the cell. An ordered array also slows an orbital just by mixing in the host's states that it folds nearby, as a random alloy wouldn't. So the slope is divided by that which the same mixture of up to 14 of the nearest would have in the rigid bands. The Fermi level and the edges keep the array's repulsion between those states, except among nearly level ones, whose mean is taken. The optical mass is ne²/ε₀ωp², with ωp unscreened, so a measured plasma edge lies lower by about √ε∞. It has no enhancement by phonons. None of these functionals has the carriers' dynamical screening, which narrows a real doped crystal's gap, and only the hybrid has part of their exchange. The absorption edge is the lowest vertical transition that the carriers don't block, whether or not it's allowed, with no excitons or band tails. The band that holds no carriers is taken to shift as its edge does. The array folds host states near the valence edge onto each other, and the dopant's self-consistent potential mixes them. The scattering potential is the root-mean-square matrix element between those that first become nearly level, about 0.28 eV from the edge and 0.48 Å⁻¹ apart, times the cell's volume. Where a second band is nearly level at the same wavevector, the mean includes the element with it too, which may be zero by symmetry. In the Born approximation the rate of scattering between them goes as its square. It isn't a mobility, and says nothing of scattering between other states. It's left out where the dopant mixes them strongly with further levels.", "known_error": "The masses missed our check against measured plasma energies: for 10 pairs of host and dopant, HSE06's median error was 32%, and the meta-GGAs' 19 to 34%. In HSE06, Mo in In₂O₃ got no mass, and counts as a miss. P in Ge was within 1%, Sn in In₂O₃ about 10% too light, C in GaAs 45% too heavy, and Nb in SrTiO₃ 65% too light. Two labs' masses for Al in ZnO themselves differ by a factor of 1.8. The rise of the absorption edge, or of the Fermi level over the valence edge, missed our check: for 10 donors in oxides and GaN, HSE06's was always above the measured one, by a median of 0.24 eV, or 82%, and the meta-GGAs' by 0.23 to 0.29 eV. It had the right order in 39 of the 41 pairs of one lab's samples that differ by over 0.05 eV. The gap's narrowing by carriers missed our check: for Si in β-Ga₂O₃ and Zn in GaAs, HSE06 gave only about 12% of that inferred from measurements, and the meta-GGAs about 5%. In our tests on F in ZnO and Al in Si, a cutoff of 620 eV with finer grids moved the meta-GGAs' change of gap, Fermi level and mass by at most 1%. For Al in 54 atoms of Si, a finer k-mesh moved HSE06's by 3%, 1% and under 1%. The array's shape matters. For 147 dopants in two shapes of cell, scaled to one concentration, r²SCAN's change of gap differed by a median of 0.012 eV (28% of it), and for one in ten by over 0.04 eV, or more than its own size. Between two shapes of cell, for 120 donors and acceptors in r²SCAN, the dopant's effect on the Fermi level differed by a median of 0.006 eV (2% of its depth), and for one in ten by over 0.04 eV (9%). Its effect on the mass differed by under 4% of the mass for nine in ten.", "r²SCAN, a meta-GGA": {"k_mesh": "5×5×5, through Γ", "spin": "It was run without spin.", "outcome": "Each dopant gives 2 free holes to the host's valence band, or 6.8×10²⁰ cm⁻³.", "undoped_gap_eV": 0.448, "gap_change_eV": -0.036, "conduction_edge": {"shift_eV": 0.043, "weight_kept_percent": 98, "on_the_dopant_percent": 0.2, "split_between": [{"shift_eV": 0.032, "weight_percent": 75}, {"shift_eV": 0.098, "weight_percent": 19}]}, "valence_edge": {"shift_eV": 0.08, "weight_kept_percent": 97, "on_the_dopant_percent": 1.2}, "next_valleys": [{"band": "conduction", "at": "Γ", "from_the_edge_when_undoped_eV": -0.062, "change_eV": 0.017}, {"band": "conduction", "at": "0.81 of the way from Γ to X", "from_the_edge_when_undoped_eV": 0.346, "change_eV": -0.005}], "free_holes": {"with_the_dopant": {"fermi_level_below_the_valence_edge_eV": 0.314, "fermi_level_below_the_conduction_edge_eV": 0.726, "optical_mass_in_electron_masses": 0.284, "unscreened_plasma_energy_eV": 1.82}, "undoped_in_a_uniform_background": {"gap_change_eV": 0.008, "fermi_level_below_the_valence_edge_eV": 0.327, "absorption_edge's_rise_eV": 0.599, "optical_mass_in_electron_masses": 0.282, "unscreened_plasma_energy_eV": 1.83}, "undoped_with_rigid_bands": {"fermi_level_below_the_valence_edge_eV": 0.328, "absorption_edge's_rise_eV": 0.602, "optical_mass_in_electron_masses": 0.282, "unscreened_plasma_energy_eV": 1.83, "states_at_the_fermi_level_per_eV_cm3": 3.4e+21}, "rigid_bands'_change_with_spin_orbit_coupling": {"fermi_level's_depth_eV": 0.091, "optical_mass_percent": 14}}, "band_at_the_fermi_surface": {"slope_over_the_undoped_band's": 0.99, "at_each_pair_of_k_points": [0.98, 1.0, 0.99, 0.99], "with_only_the_seven_nearest_put_down_to_the_array": 0.98, "with_the_array's_own_slowing": 0.91, "weight_kept_percent": 89, "on_the_dopant_percent": 1.8, "mostly_in_its_shell": "p", "on_the_replaced_atom_when_undoped_percent": 0.8}, "scattering_potential_for_holes_eV_ang3": 71.0, "notes": ["It's given no absorption edge with the dopant, since the conduction band wasn't followed at that transition's k-point.", "In this method the undoped conduction band has another state 0.06 eV further into the gap than the edge that is followed, and so a narrower gap than is given."]}, "TASK, a meta-GGA made for band gaps": {"k_mesh": "5×5×5, through Γ", "spin": "It was run without spin.", "outcome": "Each dopant gives 2 free holes to the host's valence band, or 6.8×10²⁰ cm⁻³.", "undoped_gap_eV": 0.785, "gap_change_eV": -0.044, "conduction_edge": {"shift_eV": 0.047, "weight_kept_percent": 98, "on_the_dopant_percent": 0.2, "split_between": [{"shift_eV": 0.036, "weight_percent": 74}, {"shift_eV": 0.098, "weight_percent": 20}]}, "valence_edge": {"shift_eV": 0.091, "weight_kept_percent": 97, "on_the_dopant_percent": 1.1}, "next_valleys": [{"band": "conduction", "at": "Γ", "from_the_edge_when_undoped_eV": -0.077, "change_eV": 0.017}, {"band": "conduction", "at": "0.81 of the way from Γ to X", "from_the_edge_when_undoped_eV": 0.439, "change_eV": -0.007}], "free_holes": {"with_the_dopant": {"fermi_level_below_the_valence_edge_eV": 0.345, "fermi_level_below_the_conduction_edge_eV": 1.086, "optical_mass_in_electron_masses": 0.265, "unscreened_plasma_energy_eV": 1.88}, "undoped_in_a_uniform_background": {"gap_change_eV": 0.008, "fermi_level_below_the_valence_edge_eV": 0.36, "absorption_edge's_rise_eV": 0.639, "optical_mass_in_electron_masses": 0.263, "unscreened_plasma_energy_eV": 1.89}, "undoped_with_rigid_bands": {"fermi_level_below_the_valence_edge_eV": 0.361, "absorption_edge's_rise_eV": 0.641, "optical_mass_in_electron_masses": 0.262, "unscreened_plasma_energy_eV": 1.89, "states_at_the_fermi_level_per_eV_cm3": 3.1e+21}}, "band_at_the_fermi_surface": {"slope_over_the_undoped_band's": 0.99, "at_each_pair_of_k_points": [0.97, 1.0, 0.99, 0.99], "with_only_the_seven_nearest_put_down_to_the_array": 0.98, "with_the_array's_own_slowing": 0.91, "weight_kept_percent": 88, "on_the_dopant_percent": 1.7, "mostly_in_its_shell": "p", "on_the_replaced_atom_when_undoped_percent": 0.8}, "scattering_potential_for_holes_eV_ang3": 73.0, "notes": ["It's given no absorption edge with the dopant, since the conduction band wasn't followed at that transition's k-point.", "In this method the undoped conduction band has another state 0.08 eV further into the gap than the edge that is followed, and so a narrower gap than is given."]}, "LAK, a meta-GGA made for gaps and bonding": {"k_mesh": "5×5×5, through Γ", "spin": "It was run without spin.", "outcome": "Each dopant gives 2 free holes to the host's valence band, or 6.8×10²⁰ cm⁻³.", "undoped_gap_eV": 0.754, "gap_change_eV": -0.049, "conduction_edge": {"shift_eV": 0.043, "weight_kept_percent": 98, "on_the_dopant_percent": 0.1, "split_between": [{"shift_eV": 0.035, "weight_percent": 88}, {"shift_eV": 0.115, "weight_percent": 10}]}, "valence_edge": {"shift_eV": 0.093, "weight_kept_percent": 96, "on_the_dopant_percent": 1.4}, "next_valleys": [{"band": "conduction", "at": "Γ", "from_the_edge_when_undoped_eV": 0.032, "change_eV": 0.007}, {"band": "conduction", "at": "0.81 of the way from Γ to X", "from_the_edge_when_undoped_eV": 0.3, "change_eV": -0.002}], "free_holes": {"with_the_dopant": {"fermi_level_below_the_valence_edge_eV": 0.306, "fermi_level_below_the_conduction_edge_eV": 1.01, "optical_mass_in_electron_masses": 0.295, "unscreened_plasma_energy_eV": 1.79}, "undoped_in_a_uniform_background": {"gap_change_eV": 0.003, "fermi_level_below_the_valence_edge_eV": 0.321, "absorption_edge's_rise_eV": 0.563, "optical_mass_in_electron_masses": 0.292, "unscreened_plasma_energy_eV": 1.8}, "undoped_with_rigid_bands": {"fermi_level_below_the_valence_edge_eV": 0.322, "absorption_edge's_rise_eV": 0.571, "optical_mass_in_electron_masses": 0.291, "unscreened_plasma_energy_eV": 1.8, "states_at_the_fermi_level_per_eV_cm3": 3.5e+21}}, "band_at_the_fermi_surface": {"slope_over_the_undoped_band's": 0.99, "at_each_pair_of_k_points": [0.97, 1.0, 0.99, 0.99], "with_only_the_seven_nearest_put_down_to_the_array": 0.98, "with_the_array's_own_slowing": 0.89, "weight_kept_percent": 86, "on_the_dopant_percent": 2.2, "mostly_in_its_shell": "p", "on_the_replaced_atom_when_undoped_percent": 0.8}, "scattering_potential_for_holes_eV_ang3": 73.0, "notes": ["It's given no absorption edge with the dopant, since the conduction band wasn't followed at that transition's k-point."]}, "no_result": {"HSE06": "It wasn't run in this cell."}, "agreement": "The methods agree on the number of free carriers. At the undoped lattice the gap narrows in r²SCAN, TASK and LAK. Against the rigid bands', the optical mass changes by no more than 8% in r²SCAN, TASK and LAK."}, "run_times": ["PBEsol relaxation of a doped cell in VASP, 6 runs (64 atoms): 262 to 490 s each on 8 vCPUs (AMD EPYC, Intel Xeon).", "r²SCAN relaxation of a doped cell in VASP (64 atoms): 461 s on 16 vCPUs (AMD EPYC).", "r²SCAN relaxation of a doped cell in VASP, 2 runs (64 to 128 atoms): 506 to 601 s each on 32 vCPUs (AMD EPYC).", "r²SCAN bands of the doped cell in VASP (128 atoms): 937 s on 32 vCPUs (AMD EPYC).", "r²SCAN stress of the doped cell in VASP (128 atoms): 1,369 s on 32 vCPUs (Intel Xeon).", "r²SCAN stress of the undoped cell in VASP (128 atoms): 1,614 s on 32 vCPUs (Intel Xeon).", "r²SCAN bands of the undoped cell in VASP (128 atoms): 1,333 s on 32 vCPUs (Intel Xeon).", "r²SCAN bands of the undoped cell with carriers in a uniform background in VASP (128 atoms): 1,552 s on 32 vCPUs (Intel Xeon).", "TASK bands of the doped cell in VASP (128 atoms): 1,085 s on 32 vCPUs (AMD EPYC).", "TASK bands of the undoped cell in VASP (128 atoms): 1,717 s on 32 vCPUs (AMD EPYC).", "TASK bands of the undoped cell with carriers in a uniform background in VASP (128 atoms): 1,669 s on 32 vCPUs (AMD EPYC).", "LAK bands of the doped cell in VASP (128 atoms): 1,522 s on 32 vCPUs (Intel Xeon).", "LAK bands of the undoped cell in VASP (128 atoms): 926 s on 32 vCPUs (AMD EPYC).", "LAK bands of the undoped cell with carriers in a uniform background in VASP (128 atoms): 1,077 s on 32 vCPUs (Intel Xeon)."]}